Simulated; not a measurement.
{"case": "Se in place of As at the interface of Al₀.₅Ga₀.₅As on GaAs(001)", "method": "The results below are calculated by density functional theory, and not measured. Each follows the name of its functional. The learned potential PET-MAD relaxed 72 starting structures. From its lowest and displacements of the best, r²SCAN in our DFT code (PAW, 500 eV, Gaussian smearing of 0.1 eV) relaxed 18 to 0.02 eV/Å on a shifted 3×3 k-mesh, and gave the listed sites' values on 7×7. The cell keeps the clean superlattice's size. HSE06, also in our DFT code, ran on the whole cell at r²SCAN's structures. Its value is its difference from r²SCAN on 2×2, added to r²SCAN's. Taking that on 2×2 with another shift instead moves the energies and shifts that are given by up to 0.02 eV. Band edges are the bulk crystal's in the same functional, placed in the cell by the potential at its atoms. For the lower density, only each region's lowest site, and any undistorted rival of a distorted one, were relaxed again by r²SCAN in a wider cell, with spin where they had it and values on 4×4. The meshes leave a change of under about 0.03 eV between the densities unresolved. A site has spin only where a moment is given. Nothing has spin–orbit coupling.", "check_against_measurements": "Eight partition energies, of B, P and As between Si or Ge and SiGe and of Be and Zn at junctions on GaAs and InP, were compared with values worked out from measured concentrations, after scaling to the measured alloy where that differed. r²SCAN had the preferred side right in all eight and missed them by 0.05 eV (root mean square), and HSE06 by 0.07 eV, against 0.12 eV for guessing no preference. Arsenic was tested only against Ge, and the values on Si are means over two ordered alloys, of which that with 25% Ge gave P no preference. No measurement tested the segregation energies to the interface itself, the shifts, the offsets, any interstitial, any other dopant or host, or any other sort of junction.", "numerical_checks": "In 13 cases at such junctions, r²SCAN single points in VASP came within 0.02 eV of our DFT code's for one segregation energy each and any shift, and a finer k-mesh moved those by up to 0.02 eV. A longer search found no lower site for that energy. In eight more, with Li, Na, Cu, Br, Tl, Pb, Sc and Cd, r²SCAN in VASP came within 0.03 eV.", "limits": "This is one ordered interface at 0 K, with one dopant atom in each cell. It has no steps, dislocations, vacancies, clusters or second phases, which can dominate a real sample, and nothing tests whether so much of the dopant would dissolve.", "interface": "Calculated figures here are r²SCAN's, unless another method is named. The cell is a coherent (001) superlattice of 28 Å of GaAs and 28 Å of Al₀.₅Ga₀.₅As, in the zinc-blende structure, at r²SCAN's lattice constant of GaAs (a = 5.667 Å). The Al₀.₅Ga₀.₅As is compressed by 0.1% in the plane. The Al₀.₅Ga₀.₅As is an ordered stand-in for the random alloy, in which every As has two Al and two Ga neighbours. Its cations have the CuAu order, along an axis in the interface's plane. The two crystals share a plane of As at each interface, which is counted with the crystal below it. The atoms and the period were relaxed in r²SCAN from the ideal lattice's sites. No intermixed or stepped interface was tried, and there are no dislocations.", "definitions": "The segregation energy is that of the cell with Se on the lowest site found at the interface, less that with it on the lowest found in one side's interior, both in place of As. It is negative where the dopant prefers the interface, which reaches from about 3.5 Å under the boundary to 3.6 Å over it. The boundary is the height at which GaAs, below, meets Al₀.₅Ga₀.₅As. The energies in sites count from that lowest site at the interface. Every cell is neutral and has one dopant, so in an interior too the dopants form a sheet. Its carriers can pass to the other side, 1 to 2 nm away, so that reference isn't a bulk crystal's at a set Fermi level. The shift is the rise that the dopant gives to the bands of Al₀.₅Ga₀.₅As against those of GaAs, from the electrostatic potential at each side's deep atoms, followed along its slope to the boundary. Only one of the cell's two interfaces is doped. An offset is the edge of Al₀.₅Ga₀.₅As less that of GaAs. It wasn't tried in place of Ga or Al or as an interstitial, where it may lie lower.", "dopant_density_in_1e14_per_cm2": 1.56, "segregation_energy_eV": {"from the interior of GaAs": {"r2SCAN": -0.07, "HSE06": -0.07}, "from the interior of Al₀.₅Ga₀.₅As": {"r2SCAN": 0.02, "HSE06": 0.02}}, "band_offset_shift_eV": {"r2SCAN": null, "HSE06": null}, "lowest_site_at_the_interface": {"relaxed_in": "r2SCAN", "place": "the second atomic layer of Al₀.₅Ga₀.₅As", "sort": "in place of As", "height_over_the_boundary_A": 2.8, "neighbours": "2 Al at 2.50 to 2.51 Å and 2 Ga at 2.61 to 2.62 Å", "replaces_atom": 85}, "partition_energy_eV": {"inside Al₀.₅Ga₀.₅As less inside GaAs": {"r2SCAN": -0.09, "HSE06": -0.09}}, "band_offsets_eV": {"r2SCAN": {"clean": {"valence": -0.25, "conduction": 0.26}}, "HSE06": {"clean": {"valence": -0.25, "conduction": 0.24}}}, "at_a_lower_density_in_r2SCAN": {"dopant_density_in_1e14_per_cm2": 0.78, "segregation_energy_eV": {"from the interior of GaAs": -0.06, "from the interior of Al₀.₅Ga₀.₅As": 0.01}, "band_offset_shift_eV": null, "neighbours_at_the_interface": "2 Al at 2.51 Å and 2 Ga at 2.60 Å"}, "sites": [{"relaxed_in": "r2SCAN", "place": "the interior of GaAs", "sort": "in place of As", "height_over_the_boundary_A": -14.2, "neighbours": "4 Ga at 2.56 Å", "replaces_atom": 37, "counts_as_the_interface": false, "energy_eV": {"r2SCAN": 0.07, "HSE06": 0.07}}, {"relaxed_in": "r2SCAN", "place": "the seventh atomic layer of GaAs", "sort": "in place of As", "height_over_the_boundary_A": -8.5, "neighbours": "4 Ga at 2.56 Å", "replaces_atom": 53, "counts_as_the_interface": false, "energy_eV": {"r2SCAN": 0.07}}, {"relaxed_in": "r2SCAN", "place": "the third atomic layer of GaAs", "sort": "in place of As", "height_over_the_boundary_A": -2.8, "neighbours": "4 Ga at 2.56 Å", "replaces_atom": 69, "counts_as_the_interface": true, "energy_eV": {"r2SCAN": 0.08}, "band_offset_shift_eV": {"r2SCAN": null}}, {"relaxed_in": "r2SCAN", "place": "the first atomic layer of GaAs", "sort": "in place of As", "height_over_the_boundary_A": 0.0, "neighbours": "1 Al at 2.50 Å and 3 Ga at 2.58 to 2.59 Å", "replaces_atom": 77, "counts_as_the_interface": true, "energy_eV": {"r2SCAN": 0.04, "HSE06": 0.04}, "band_offset_shift_eV": {"r2SCAN": null, "HSE06": null}}, {"relaxed_in": "r2SCAN", "place": "the second atomic layer of Al₀.₅Ga₀.₅As", "sort": "in place of As", "height_over_the_boundary_A": 2.8, "neighbours": "2 Al at 2.50 to 2.51 Å and 2 Ga at 2.61 to 2.62 Å", "replaces_atom": 85, "counts_as_the_interface": true, "energy_eV": {"r2SCAN": 0.0, "HSE06": 0.0}, "band_offset_shift_eV": {"r2SCAN": null, "HSE06": null}}, {"relaxed_in": "r2SCAN", "place": "the interior of Al₀.₅Ga₀.₅As", "sort": "in place of As", "height_over_the_boundary_A": 14.2, "neighbours": "2 Al at 2.51 Å and 2 Ga at 2.61 Å", "replaces_atom": 117, "counts_as_the_interface": false, "energy_eV": {"r2SCAN": -0.02, "HSE06": -0.02}}], "change_in_an_electrons_potential_energy": {"about": "In r²SCAN, with the dopant on that lowest site: the median over the other atoms in slices of 4 Å, against the deep atoms of GaAs.", "height_over_the_boundary_A": [-26, -22, -18, -14, -10, -6, -1, 2, 6, 10, 14, 18, 22, 26, 28], "eV": [0.04, 0.04, 0.02, 0.0, -0.04, -0.11, -0.23, -0.39, -0.29, -0.1, -0.02, 0.02, 0.03, 0.04, 0.04]}, "why_null": ["For r²SCAN's shift, HSE06's shift, the lower density's shift and a shift in sites: the doped cell has a partly filled band or bent bands, so that the shift depends on where it's read."], "structures": {"about": "Cartesian positions in Å, both relaxed in r²SCAN. The doped one has the lowest site at the interface, and began from PET-MAD's relaxed structure. Atoms count from 1.", "cell": [[8.0147, 0.0, 0.0], [0.0, 8.0147, 0.0], [0.0, 0.0, 56.7324]], "boundary_z": 27.62, "clean": ["Ga 0.001 0.000 0.704", "Ga 4.008 4.008 0.704", "Ga 4.007 0.001 0.701", "Ga 0.001 4.008 0.701", "As 2.005 0.001 2.119", "As 6.013 4.009 2.119", "As 6.011 -0.002 2.119", "As 2.004 4.005 2.119", "Ga 2.004 2.003 3.536", "Ga 6.013 6.011 3.536", "Ga 2.005 6.011 3.534", "Ga 6.011 2.003 3.533", "As 4.008 2.004 4.951", "As 0.002 6.010 4.951", "As 4.009 6.010 4.951", "As 0.000 2.002 4.951", "Ga 0.001 -0.001 6.368", "Ga 4.008 4.007 6.368", "Ga 4.008 0.000 6.367", "Ga 0.001 4.006 6.367", "As 2.005 0.000 7.784", "As 6.012 4.008 7.785", "As 6.012 0.000 7.784", "As 2.005 4.006 7.784", "Ga 2.004 2.003 9.201", "Ga 6.012 6.011 9.202", "Ga 2.005 6.011 9.200", "Ga 6.010 2.004 9.200", "As 4.008 2.005 10.618", "As 0.001 6.011 10.617", "As 4.008 6.012 10.618", "As -0.001 2.004 10.617", "Ga -0.001 0.000 12.034", "Ga 4.007 4.008 12.035", "Ga 4.006 0.001 12.034", "Ga 0.000 4.008 12.034", "As 2.003 0.002 13.451", "As 6.010 4.010 13.451", "As 6.010 0.003 13.450", "As 2.003 4.009 13.451", "Ga 2.001 2.006 14.867", "Ga 6.009 6.014 14.867", "Ga 2.002 6.013 14.868", "Ga 6.008 2.006 14.867", "As 4.005 2.007 16.284", "As -0.002 6.013 16.284", "As 4.006 6.014 16.284", "As -0.003 2.006 16.284", "Ga -0.002 0.002 17.700", "Ga 4.005 4.010 17.701", "Ga 4.004 0.003 17.701", "Ga -0.003 4.010 17.700", "As 2.000 0.003 19.118", "As 6.008 4.011 19.118", "As 6.008 0.004 19.117", "As 2.000 4.010 19.117", "Ga 2.001 2.007 20.535", "Ga 6.008 6.015 20.534", "Ga 2.001 6.014 20.534", "Ga 6.008 2.007 20.534", "As 4.004 2.006 21.951", "As -0.003 6.013 21.950", "As 4.004 6.014 21.951", "As -0.003 2.007 21.951", "Ga -0.002 0.002 23.366", "Ga 4.005 4.010 23.366", "Ga 4.005 0.002 23.368", "Ga -0.003 4.010 23.368", "As 2.000 0.000 24.783", "As 6.007 4.008 24.783", "As 6.011 0.001 24.783", "As 2.003 4.008 24.783", "Ga 2.004 2.004 26.198", "Ga 6.011 6.012 26.198", "Ga 2.004 6.011 26.201", "Ga 6.012 2.004 26.201", "As 4.006 2.003 27.619", "As -0.002 6.011 27.619", "As 4.009 6.009 27.619", "As 0.003 2.003 27.619", "Al 0.002 -0.001 29.036", "Al 4.009 4.006 29.037", "Ga 4.009 -0.001 29.037", "Ga 0.001 4.007 29.036", "As 2.002 -0.002 30.456", "As 6.010 4.006 30.456", "As 6.015 -0.003 30.457", "As 2.007 4.004 30.457", "Al 2.006 2.000 31.876", "Al 6.012 6.009 31.876", "Ga 2.005 6.008 31.878", "Ga 6.013 2.002 31.878", "As 4.007 2.003 33.297", "As -0.002 6.010 33.297", "As 4.012 6.006 33.297", "As 0.006 1.998 33.297", "Al 0.002 -0.003 34.717", "Al 4.009 4.004 34.717", "Ga 4.010 -0.003 34.718", "Ga 0.001 4.005 34.717", "As 2.003 -0.001 36.137", "As 6.010 4.007 36.137", "As 6.016 -0.005 36.137", "As 2.008 4.002 36.137", "Al 2.005 2.001 37.557", "Al 6.012 6.008 37.557", "Ga 2.005 6.008 37.557", "Ga 6.012 2.001 37.558", "As 4.006 2.004 38.977", "As -0.002 6.011 38.977", "As 4.011 6.006 38.978", "As 0.004 1.999 38.977", "Al 0.000 -0.002 40.397", "Al 4.007 4.005 40.398", "Ga 4.007 -0.002 40.398", "Ga 0.000 4.005 40.397", "As 2.001 0.001 41.818", "As 6.008 4.009 41.818", "As 6.013 -0.004 41.818", "As 2.006 4.003 41.817", "Al 2.002 2.002 43.238", "Al 6.010 6.010 43.238", "Ga 2.002 6.010 43.238", "Ga 6.010 2.003 43.238", "As 4.003 2.006 44.658", "As -0.004 6.013 44.658", "As 4.008 6.008 44.658", "As 0.001 2.001 44.658", "Al -0.003 0.000 46.078", "Al 4.004 4.007 46.078", "Ga 4.004 0.000 46.078", "Ga -0.003 4.007 46.078", "As 1.998 0.004 47.498", "As 6.005 4.011 47.498", "As 6.011 -0.001 47.498", "As 2.003 4.006 47.498", "Al 2.001 2.005 48.918", "Al 6.008 6.012 48.918", "Ga 2.001 6.012 48.918", "Ga 6.008 2.005 48.918", "As 4.002 2.008 50.338", "As -0.005 6.015 50.338", "As 4.007 6.010 50.338", "As 0.000 2.002 50.338", "Al -0.002 0.001 51.759", "Al 4.005 4.009 51.759", "Ga 4.006 0.002 51.757", "Ga -0.002 4.008 51.757", "As 2.001 0.003 53.178", "As 6.008 4.012 53.178", "As 6.010 0.000 53.179", "As 2.003 4.006 53.179", "Al 2.003 2.005 54.598", "Al 6.010 6.013 54.598", "Ga 2.003 6.012 54.599", "Ga 6.010 2.006 54.599", "As 4.005 2.007 56.016", "As -0.002 6.013 56.016", "As 4.008 6.010 56.016", "As 0.000 2.003 56.016"], "doped": ["Ga 0.000 -0.003 0.703", "Ga 4.007 4.004 0.703", "Ga 4.007 -0.003 0.701", "Ga 0.000 4.004 0.701", "As 2.005 0.001 2.118", "As 6.012 4.008 2.118", "As 6.011 -0.002 2.118", "As 2.004 4.005 2.118", "Ga 2.007 2.003 3.533", "Ga 6.014 6.011 3.533", "Ga 2.007 6.011 3.531", "Ga 6.014 2.004 3.531", "As 4.012 2.006 4.948", "As 0.005 6.013 4.948", "As 4.011 6.013 4.948", "As 0.004 2.006 4.948", "Ga 0.007 0.003 6.362", "Ga 4.014 4.010 6.362", "Ga 4.014 0.003 6.362", "Ga 0.007 4.010 6.362", "As 2.012 0.006 7.778", "As 6.019 4.013 7.778", "As 6.019 0.005 7.778", "As 2.011 4.013 7.778", "Ga 2.014 2.010 9.192", "Ga 6.022 6.017 9.193", "Ga 2.014 6.018 9.192", "Ga 6.022 2.010 9.193", "As 4.019 2.012 10.609", "As 0.012 6.020 10.608", "As 4.019 6.020 10.609", "As 0.012 2.012 10.609", "Ga 0.014 0.009 12.023", "Ga 4.021 4.017 12.023", "Ga 4.021 0.009 12.023", "Ga 0.015 4.017 12.022", "As 2.018 0.012 13.440", "As 6.027 4.020 13.437", "As 6.026 0.012 13.440", "As 2.019 4.019 13.439", "Ga 2.021 2.016 14.854", "Ga 6.029 6.023 14.853", "Ga 2.021 6.023 14.854", "Ga 6.029 2.018 14.852", "As 4.027 2.020 16.268", "As 0.018 6.025 16.271", "As 4.027 6.025 16.270", "As 0.018 2.019 16.270", "Ga 0.020 0.016 17.683", "Ga 4.028 4.022 17.685", "Ga 4.031 0.017 17.680", "Ga 0.021 4.022 17.686", "As 2.028 0.021 19.094", "As 6.032 4.023 19.104", "As 6.032 0.017 19.101", "As 2.026 4.025 19.104", "Ga 2.029 2.019 20.515", "Ga 6.034 6.029 20.516", "Ga 2.030 6.036 20.508", "Ga 6.034 2.020 20.518", "As 4.031 2.022 21.938", "As 0.029 6.035 21.926", "As 4.030 6.032 21.933", "As 0.026 2.020 21.933", "Ga 0.020 0.018 23.348", "Ga 4.034 4.030 23.345", "Ga 4.034 0.017 23.352", "Ga 0.029 4.032 23.332", "As 2.024 0.014 24.767", "As 6.045 4.041 24.751", "As 6.037 0.021 24.776", "As 2.028 4.024 24.763", "Ga 2.023 2.018 26.174", "Ga 6.041 6.033 26.186", "Ga 2.022 6.025 26.179", "Ga 6.044 2.038 26.167", "As 4.034 2.048 27.585", "As 0.027 6.028 27.623", "As 4.029 6.011 27.603", "As 0.025 2.021 27.610", "Al -0.037 0.025 29.003", "Al 4.028 4.020 29.040", "Ga 4.121 0.032 28.938", "Ga 0.004 4.017 29.032", "Se 2.003 0.007 30.457", "As 6.019 4.000 30.459", "As 6.031 -0.005 30.469", "As 2.012 3.994 30.449", "Al 1.981 2.047 31.919", "Al 6.004 5.993 31.881", "Ga 1.975 5.900 31.987", "Ga 6.004 2.001 31.892", "As 3.991 1.981 33.298", "As -0.042 5.986 33.336", "As 4.016 5.993 33.318", "As -0.013 1.983 33.312", "Al -0.013 -0.016 34.744", "Al 3.980 3.981 34.731", "Ga 3.997 -0.016 34.746", "Ga -0.040 3.977 34.763", "As 1.988 -0.018 36.155", "As 5.963 3.976 36.172", "As 6.001 -0.021 36.160", "As 1.985 3.984 36.149", "Al 1.985 1.985 37.579", "Al 5.985 5.987 37.580", "Ga 1.985 5.987 37.580", "Ga 5.983 1.978 37.600", "As 3.977 1.978 39.006", "As -0.024 5.992 38.991", "As 3.989 5.990 38.999", "As -0.015 1.978 38.997", "Al -0.021 -0.023 40.417", "Al 3.988 3.986 40.417", "Ga 3.979 -0.024 40.428", "Ga -0.017 3.987 40.417", "As 1.974 -0.020 41.843", "As 5.991 3.991 41.833", "As 5.993 -0.022 41.834", "As 1.988 3.986 41.836", "Al 1.985 1.985 43.255", "Al 5.994 5.992 43.254", "Ga 1.984 5.989 43.260", "Ga 5.994 1.985 43.254", "As 3.988 1.990 44.671", "As -0.022 5.995 44.676", "As 3.994 5.991 44.673", "As -0.015 1.985 44.674", "Al -0.014 -0.016 46.092", "Al 3.993 3.991 46.091", "Ga 3.994 -0.016 46.091", "Ga -0.016 3.990 46.094", "As 1.988 -0.011 47.509", "As 5.993 3.995 47.512", "As 6.000 -0.016 47.510", "As 1.992 3.991 47.510", "Al 1.993 1.990 48.928", "Al 6.000 5.998 48.928", "Ga 1.993 5.998 48.927", "Ga 5.999 1.990 48.929", "As 3.994 1.996 50.347", "As -0.012 6.004 50.346", "As 3.999 5.998 50.347", "As -0.008 1.990 50.347", "Al -0.007 -0.010 51.766", "Al 4.000 3.997 51.766", "Ga 4.000 -0.010 51.764", "Ga -0.007 3.998 51.763", "As 1.996 -0.005 53.184", "As 6.004 4.002 53.183", "As 6.005 -0.010 53.184", "As 1.998 3.998 53.184", "Al 2.000 1.997 54.601", "Al 6.007 6.004 54.601", "Ga 2.000 6.004 54.601", "Ga 6.007 1.997 54.601", "As 4.004 2.001 56.018", "As -0.004 6.008 56.018", "As 4.005 6.005 56.018", "As -0.002 1.998 56.018"]}, "run_times": ["r²SCAN relaxation in our DFT code, 19 runs (160 atoms): 239 to 1,017 s each on 16 vCPUs (AMD EPYC).", "search of the dopant's sites with the learned potential PET-MAD (160 atoms): 120 s on 16 vCPUs (Intel Xeon).", "r²SCAN single point in our DFT code, 13 runs (160 atoms): 269 to 574 s each on 32 vCPUs (AMD EPYC).", "HSE06 single point in our DFT code, 10 runs (160 atoms): 181 to 362 s each on 32 vCPUs (AMD EPYC).", "r²SCAN single point in our DFT code, 10 runs (160 atoms): 105 to 137 s each on 16 vCPUs (AMD EPYC).", "r²SCAN relaxation in our DFT code, 4 runs (320 atoms): 195 to 373 s each on 32 vCPUs (AMD EPYC).", "r²SCAN single point in our DFT code, 4 runs (320 atoms): 318 to 1,454 s each on 60 vCPUs (AMD EPYC, Intel Xeon).", "r²SCAN band edges of a bulk crystal in our DFT code, 4 runs (2 to 8 atoms): 2 to 16 s each on 16 vCPUs (AMD EPYC).", "HSE06 band edges of a bulk crystal in our DFT code, 2 runs (2 to 8 atoms): 8 to 33 s each on 16 vCPUs (AMD EPYC)."]}